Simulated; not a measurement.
{"formula": "Rb3Mn2SnCl9", "space_group": "P-3m1", "property": "band gap", "method": {"name": "HSE06, without phonons or spin–orbit coupling, but for the values that name the coupling", "program": "dft", "known_error": "We have no test on such magnets, and in our tests on 44 magnetic insulators of 3d metals HSE06 missed the measured gap by 0.7 eV on average."}, "notes": ["Excitations within a partly filled d shell can absorb light far below this gap.", "That is with the moments along c, and is only an estimate, since a magnet's band edges may be other states in the two methods.", "The remaining notes are on the crystal's structure and ground state.", "r²SCAN+U+rVV10 can choose the wrong magnetic order, or give one to a crystal that really has none."], "structure": {"cell": {"a": 7.307, "c": 9.049}, "sites": [["Rb", "1a", 0, 0, 0], ["Rb", "2d", "1/3", "2/3", 0.3254], ["Mn", "2d", "1/3", "2/3", 0.8454], ["Sn", "1b", 0, 0, 0.5], ["Cl", "3e", 0.5, 0, 0], ["Cl", "6i", 0.174, 0.826, 0.6817]], "relaxed_in": "r²SCAN+U+rVV10 (U = 1.7 eV on Mn)", "starting_structure": "a calculated one from the Alexandria database"}, "values": {"band_gap_eV": 3.71, "gap_type": "indirect", "valence_top_at": "K", "conduction_bottom_at": "A", "least_direct_gap_eV": 3.96, "least_direct_gap_at": "H", "band_gap_with_spin_orbit_eV": 3.65, "sizes_of_the_largest_moments_within_atomic_spheres_μB": {"Mn": 4.45}}, "ground_state": {"method": "r²SCAN+U+rVV10", "program": "dft", "energy_above_hull_meV_per_atom": 29, "band_gap_eV": 3.18, "band_gap_with_spin_orbit_eV": 3.11, "magnetic_order": "antiferromagnetic"}, "notes_on_the_results": {"notes": ["The gap with spin–orbit coupling is HSE06's, less the 0.06 eV that the coupling takes from the gap in r²SCAN+U+rVV10 on this structure."]}, "run_times": {"this_property": ["HSE06 single point with band energies (15 atoms, 18 k-points, bands at 3 k-points, spin-polarised): 78 s on 16 vCPUs (Intel Xeon)."]}}